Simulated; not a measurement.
{"series": "OH replaced by X (1.0 per nm², or 1/12 for each (1×1) cell of the unreconstructed face), on 4H-SiC(0001), with one OH on each top Si atom", "what_changes": "the halogen X", "about": "These values are gathered from the members' own records, and the series may have further members that aren't given here. A pair of members is compared in the methods that have both. The methods disagree on it if two put it in opposite orders, each by more than any stated margin, and it's otherwise too close to tell if one is within that margin. Signs are counted likewise. A percentage is null where the mean size is within the margin. Agreement between methods doesn't show that they're right.", "quantities": [{"quantity": "the mean energy of OH(surface) + HX(g) → X(surface) + H₂O(g), in eV", "methods_and_checks": ["r²SCAN+rVV10, on the lowest structures that a search on learned potentials and DFT's relaxations found. A mean or a change counts from the starting surface. RPBE, rev-vdW-DF2 and HSE06 are single points on the r²SCAN+rVV10 structures and lattice, and of those only rev-vdW-DF2 has dispersion. The cell keeps the untreated lattice, so a modified layer can be strained. Energies have no zero-point, thermal or spin–orbit terms, and none is a barrier. Against measurements, r²SCAN+rVV10 overbound atoms on metals by a mean 12% of their bonds (28% for halogens), where RPBE erred by 5%, and its shifts of levels were off by 38%. Both missed our marks. No binding energy was checked on a semiconductor. "], "members": [{"member": "F", "note": "The added atoms lie on the surface, and break none of its back bonds. Its own record lists a doubt.", "r²SCAN+rVV10": -0.18, "RPBE": -0.3, "rev-vdW-DF2": -0.14, "HSE06": -0.21}, {"member": "Cl", "note": "The added atoms lie on the surface, and break none of its back bonds. Its own record lists a doubt.", "r²SCAN+rVV10": 0.4, "RPBE": 0.48, "rev-vdW-DF2": 0.37, "HSE06": 0.43}], "agreement": {"margin": 0.03, "all methods": {"on_each_member's_sign": {"agree": 2, "disagree": 0}, "on_each_pair's_order": {"agree": 1, "disagree": 0}}, "RPBE against r²SCAN+rVV10": {"on_each_member's_sign": {"agree": 2, "disagree": 0}, "on_each_pair's_order": {"agree": 1, "disagree": 0}, "mean_difference": -0.02, "mean_absolute_difference_as_percent_of_the_mean_size": 34.5, "mean_absolute_difference_in_changes_between_members_as_percent_of_their_mean_size": 34.5}, "rev-vdW-DF2 against r²SCAN+rVV10": {"on_each_member's_sign": {"agree": 2, "disagree": 0}, "on_each_pair's_order": {"agree": 1, "disagree": 0}, "mean_difference": 0.005, "mean_absolute_difference_as_percent_of_the_mean_size": 12.1, "mean_absolute_difference_in_changes_between_members_as_percent_of_their_mean_size": 12.1}, "HSE06 against r²SCAN+rVV10": {"on_each_member's_sign": {"agree": 2, "disagree": 0}, "on_each_pair's_order": {"agree": 1, "disagree": 0}, "mean_difference": 0.0, "mean_absolute_difference_as_percent_of_the_mean_size": 10.3, "mean_absolute_difference_in_changes_between_members_as_percent_of_their_mean_size": 10.3}}}, {"quantity": "the rise of the vacuum level over the slab's inside, in eV", "methods_and_checks": ["r²SCAN+rVV10, on the lowest structures that a search on learned potentials and DFT's relaxations found. A mean or a change counts from the starting surface. RPBE, rev-vdW-DF2 and HSE06 are single points on the r²SCAN+rVV10 structures and lattice, and of those only rev-vdW-DF2 has dispersion. The cell keeps the untreated lattice, so a modified layer can be strained. Energies have no zero-point, thermal or spin–orbit terms, and none is a barrier. Against measurements, r²SCAN+rVV10 overbound atoms on metals by a mean 12% of their bonds (28% for halogens), where RPBE erred by 5%, and its shifts of levels were off by 38%. Both missed our marks. No binding energy was checked on a semiconductor. "], "members": [{"member": "F", "note": "Its own record lists a doubt.", "r²SCAN+rVV10": 0.11, "RPBE": 0.11, "rev-vdW-DF2": 0.1, "HSE06": 0.12}, {"member": "Cl", "note": "Its own record lists a doubt.", "r²SCAN+rVV10": 0.16, "RPBE": 0.15, "rev-vdW-DF2": 0.15, "HSE06": 0.15}], "agreement": {"margin": 0.03, "all methods": {"on_each_member's_sign": {"agree": 2, "disagree": 0}, "on_each_pair's_order": {"agree": 0, "disagree": 0, "too_close_to_tell": 1}}, "RPBE against r²SCAN+rVV10": {"on_each_member's_sign": {"agree": 2, "disagree": 0}, "on_each_pair's_order": {"agree": 1, "disagree": 0}, "mean_difference": -0.005, "mean_absolute_difference_as_percent_of_the_mean_size": 3.7, "mean_absolute_difference_in_changes_between_members_as_percent_of_their_mean_size": 20.0}, "rev-vdW-DF2 against r²SCAN+rVV10": {"on_each_member's_sign": {"agree": 2, "disagree": 0}, "on_each_pair's_order": {"agree": 1, "disagree": 0}, "mean_difference": -0.01, "mean_absolute_difference_as_percent_of_the_mean_size": 7.4, "mean_absolute_difference_in_changes_between_members_as_percent_of_their_mean_size": 0.0}, "HSE06 against r²SCAN+rVV10": {"on_each_member's_sign": {"agree": 2, "disagree": 0}, "on_each_pair's_order": {"agree": 0, "disagree": 0, "too_close_to_tell": 1}, "mean_difference": 0.0, "mean_absolute_difference_as_percent_of_the_mean_size": 7.4, "mean_absolute_difference_in_changes_between_members_as_percent_of_their_mean_size": 40.0}}}, {"quantity": "the energy to take off SiX(g), in eV", "methods_and_checks": ["r²SCAN+rVV10. Each value is one local removal from the lowest structure that a search found, with ligands from within 5 Å. What stays behind was only relaxed, so a value is an upper bound, and can jump by several eV between members with the atom that was within reach and how well its hole heals. All the methods share those structures, so their agreement doesn't make such a jump a trend in etching. None has been checked against a measurement. RPBE, rev-vdW-DF2 and HSE06 are single points on the r²SCAN+rVV10 structures and lattice, and of those only rev-vdW-DF2 has dispersion. The cell keeps the untreated lattice, so a modified layer can be strained. Energies have no zero-point, thermal or spin–orbit terms, and none is a barrier."], "members": [{"member": "F", "note": "Bonds cut: 3 C–Si. It had 1 of its 1 ligand already. For this product no atom was tried with its neighbours' ligands, which could cost less. Its own record lists a doubt.", "r²SCAN+rVV10": 9.75, "RPBE": 8.38, "rev-vdW-DF2": 9.37, "HSE06": 9.56}, {"member": "Cl", "note": "Bonds cut: 3 C–Si. It had 1 of its 1 ligand already. For this product no atom was tried with its neighbours' ligands, which could cost less. Its own record lists a doubt.", "r²SCAN+rVV10": 9.39, "RPBE": 7.78, "rev-vdW-DF2": 9.08, "HSE06": 9.1}], "agreement": {"margin": 0.03, "all methods": {"on_each_member's_sign": {"agree": 2, "disagree": 0}, "on_each_pair's_order": {"agree": 1, "disagree": 0}}, "RPBE against r²SCAN+rVV10": {"on_each_member's_sign": {"agree": 2, "disagree": 0}, "on_each_pair's_order": {"agree": 1, "disagree": 0}, "mean_difference": -1.49, "mean_absolute_difference_as_percent_of_the_mean_size": 15.6, "mean_absolute_difference_in_changes_between_members_as_percent_of_their_mean_size": 66.7}, "rev-vdW-DF2 against r²SCAN+rVV10": {"on_each_member's_sign": {"agree": 2, "disagree": 0}, "on_each_pair's_order": {"agree": 1, "disagree": 0}, "mean_difference": -0.345, "mean_absolute_difference_as_percent_of_the_mean_size": 3.6, "mean_absolute_difference_in_changes_between_members_as_percent_of_their_mean_size": 19.4}, "HSE06 against r²SCAN+rVV10": {"on_each_member's_sign": {"agree": 2, "disagree": 0}, "on_each_pair's_order": {"agree": 1, "disagree": 0}, "mean_difference": -0.24, "mean_absolute_difference_as_percent_of_the_mean_size": 2.5, "mean_absolute_difference_in_changes_between_members_as_percent_of_their_mean_size": 27.8}}}]}